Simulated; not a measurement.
{"formula": "Cu2FeSiSe4", "space_group": "I-42m", "property": "band gap", "method": {"name": "HSE06, without phonons or spin–orbit coupling", "program": "dft", "known_error": "In our tests on 44 magnetic insulators of 3d metals, HSE06 missed the measured gap, mostly an edge of absorption, by 0.7 eV on average, and was usually too wide."}, "notes": ["Whether the gap is direct is judged in the zone of the magnetic cell, which is twice as large as the crystal's primitive cell and folds its bands.", "HSE06 can open a false gap in a magnetic chalcogenide, pnictide or intermetallic compound of V, Cr, Fe, Co or Ni that is really a metal, or make a real gap far too wide: in one of our tests three times the measured one.", "The remaining notes are on the crystal's structure and ground state.", "r²SCAN can choose the wrong magnetic order, or give one to a crystal that really has none."], "values": {"band_gap_eV": 2.06, "gap_type": "indirect", "least_direct_gap_eV": 2.24}, "structure": {"cell": {"a": 5.562, "c": 10.89}, "sites": [["Cu", "4d", 0, 0.5, 0.25], ["Fe", "2a", 0, 0, 0], ["Si", "2b", 0, 0, 0.5], ["Se", "8i", 0.2384, 0.2384, 0.3758]], "relaxed_in": "r²SCAN", "starting_structure": "a calculated one from the Materials Project"}, "ground_state": {"method": "r²SCAN", "program": "dft", "energy_above_hull_meV_per_atom": 19, "band_gap_eV": 0.76, "magnetic_order": "antiferromagnetic"}, "run_times": {"this_property": ["HSE06 single point with band energies (16 atoms, 24 k-points, bands at 4 k-points, spin-polarised): 6.1 min on 16 vCPUs (AMD EPYC)."]}}